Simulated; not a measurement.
{"formula": "K2TiSi6O15", "space_group": "P-1", "property": "refractive index and optical absorption", "method": {"name": "r²SCAN by independent particles, moved to HSE06's gap, without excitons, local fields, phonons or spin–orbit coupling", "program": "dft", "known_error": "In our tests on 54 crystals with direct gaps over 1.2 eV, it missed the refractive index measured below the gap by 3% on average, while Abbe numbers were about a quarter too high, and absorption near the edge was often only half the measured."}, "notes": ["The onsets share the error of HSE06's gap. In our tests on 35 oxides of early transition metals to which it gave over 4 eV, HSE06's gap was always wider than the measured one, mostly an edge of absorption, by 1.0 eV on average.", "Coordinates of k are in the reciprocal axes of the conventional cell.", "The remaining notes are on the crystal's structure and ground state.", "In a wide-gap oxide of Ti, V, Nb, Ta, Mo or W, the gap in r²SCAN is typically 0 to 15% below the measured edge of absorption, by our tests."], "values": {"refractive_index_at_long_wavelengths": 1.62, "electronic_permittivity": 2.61, "refractive_index_at_589_nm": 1.63, "refractive_index_at_589_nm_by_polarisation": {"at 8° from a": 1.62, "at 43° from b": 1.63, "at 28° from c": 1.65}, "birefringence_at_long_wavelengths": 0.024, "birefringence_at_589_nm": 0.027, "abbe_number": 48, "onset_of_direct_absorption_at_1_per_μm_eV": 5.47, "onset_above_band_gap_eV": 0.2, "onset_of_direct_absorption_at_10_per_μm_eV": 5.81, "direct_absorption_at_589_nm_per_μm": 0, "efficiency_of_an_ideal_solar_cell_0.5_μm_thick_by_direct_absorption_percent": 0.0}, "measured": ["Measured: refractive index 1.668 (davanite, at 589 nm, greatest principal value).", "Measured: refractive index 1.623 (davanite, at 589 nm, least principal value).", "Measured: refractive index 1.66 (davanite, at 589 nm, least principal value)."], "structure": {"cell": {"a": 6.917, "b": 7.28, "c": 7.494, "alpha": 99.28, "beta": 105.72, "gamma": 112.92}, "sites": [["K", "2i", 0.288, 0.7152, 0.8166], ["Ti", "1a", 0, 0, 0], ["Si", "2i", 0.1482, 0.8334, 0.3711], ["Si", "2i", 0.3049, 0.1899, 0.7444], ["Si", "2i", 0.3128, 0.495, 0.3124], ["O", "1h", 0.5, 0.5, 0.5], ["O", "2i", 0.116, 0.2613, 0.6453], ["O", "2i", 0.1152, 0.2685, 0.1906], ["O", "2i", 0.1724, 0.9116, 0.1888], ["O", "2i", 0.2053, 0.6394, 0.3917], ["O", "2i", 0.2644, 0.105, 0.9211], ["O", "2i", 0.3036, 0.0124, 0.5803], ["O", "2i", 0.448, 0.6067, 0.1798]], "relaxed_in": "r²SCAN", "starting_structure": "a measured one from the Crystallography Open Database"}, "ground_state": {"method": "r²SCAN", "program": "dft", "energy_above_hull_meV_per_atom": 0, "magnetic_order": "none"}, "notes_on_the_results": {"notes": ["Every transition is moved up by 1.39 eV, which makes the least direct gap 5.32 eV, as in HSE06. The band gap in HSE06 is 5.27 eV, and without phonons nothing is absorbed between the two.", "The transition across r²SCAN's least direct gap, at a point near k = (−0.12, 0.45, 0.29), is forbidden or nearly so: its Kane energy 2|p|²/m is under 0.01 eV. No transition at that point up to 3.0 eV higher has a mean Kane energy of 1 eV.", "Some polarisation reaches 1 per μm at 5.42 eV, and at 5.72 eV all of them do, a spread of 0.30 eV. The first polarisation lies at 19° from c and the last at 11° from a, 52° apart.", "Up to 12 eV, the mean ε₂, smoothed, has peaks of 2.4 at 6.1 eV, 1.5 at 8.6 eV and 1.6 at 10.3 eV."]}, "run_times": {"this_property": ["HSE06 single point with band energies (24 atoms, 3×3×3 k-mesh, bands at 8 k-points): 32 s on 16 vCPUs (AMD EPYC).", "r²SCAN single point with independent-particle optics, 2 runs (24 atoms, 4×4×4 k-mesh): 13 s (1 k-point for the optics, 46 empty bands) and 5.0 min (75 empty bands) on 16 vCPUs (AMD EPYC).", "Together these used 92 vCPU-minutes."]}}